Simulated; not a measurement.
{"formula": "Rb3La2PuO6", "space_group": "C2/m", "property": "electric field gradients and quadrupole couplings", "method": {"name": "r²SCAN+U (U = 1 eV on Pu)", "program": "dft", "known_error": "In our tests on 74 crystals, none a known magnet or with a U, 83 quadrupole couplings lay typically 10% from the measured ones, but small ones can be far off, and in four salts with nearly degenerate d orbitals Fe's Mössbauer splittings were mostly 1.6 to 3 times too large."}, "notes": ["The gradients are for atoms at rest. Vzz is the tensor's principal value of largest size. A coupling is the size of eQVzz/h, for the isotope's tabulated quadrupole moment Q (Stone, IAEA, INDC(NDS)-0833, 2021). A site's number counts its element's sites in the structure's order.", "Spin–orbit coupling is left out, which can move the gradients at and beside Pu. In our tests it moved some heavy elements' by next to nothing, and Bi's in Bi₂Se₃ by over half.", "The gradients are those of the magnetic state, whose order, uneven filling of the orbitals or slight distortion can give a site a gradient or an asymmetry that the structure's symmetry forbids. Where it makes a site's atoms differ, the largest is given. An NQR line leaves out the hyperfine field of that order, which would split it.", "The remaining notes are on the crystal's structure and ground state.", "With spin–orbit coupling a gap in r²SCAN+U is usually too narrow, so it needn't be nearer the real one than the gap without.", "r²SCAN+U can choose the wrong magnetic order, or give one to a crystal that really has none."], "caution": "The crystal's structure or ground state is in some doubt; see the notes after the results.", "values": {"sites": {"Rb1": {"Vzz_1e21_V_per_m2": -9.05, "asymmetry": 0.03, "isotope": "87Rb", "quadrupole_coupling_size_MHz": 29.2, "highest_NQR_line_MHz": 14.6}, "Rb2": {"Vzz_1e21_V_per_m2": -8.66, "asymmetry": 0.03, "isotope": "87Rb", "quadrupole_coupling_size_MHz": 28.0, "highest_NQR_line_MHz": 14.0}, "La": {"Vzz_1e21_V_per_m2": 20.1, "asymmetry": 0.03, "Vzz_axis": "at 61° to its shortest bond (to O)", "isotope": "139La", "quadrupole_coupling_size_MHz": 100, "highest_NQR_line_MHz": 21.5}, "Pu": {"Vzz_1e21_V_per_m2": null}, "O1": {"Vzz_1e21_V_per_m2": 1.07, "asymmetry": 0.24, "isotope": "17O", "quadrupole_coupling_size_MHz": 0.664, "highest_NQR_line_MHz": 0.197}, "O2": {"Vzz_1e21_V_per_m2": 1.13, "asymmetry": 0.59, "isotope": "17O", "quadrupole_coupling_size_MHz": 0.698, "highest_NQR_line_MHz": 0.198}}}, "structure": {"cell": {"a": 6.423, "b": 11.087, "c": 6.874, "beta": 108.27}, "sites": [["Rb", "2a", 0, 0, 0], ["Rb", "4g", 0, 0.334, 0], ["La", "4h", 0, 0.1665, 0.5], ["Pu", "2d", 0, 0.5, 0.5], ["O", "4i", 0.2329, 0, 0.6826], ["O", "8j", 0.224, 0.3369, 0.6813]], "relaxed_in": "r²SCAN+U (U = 1 eV on Pu)", "starting_structure": "a calculated one from the Alexandria database"}, "ground_state": {"method": "r²SCAN+U", "program": "dft", "energy_above_hull_meV_per_atom": 0, "magnetic_order": "antiferromagnetic"}, "notes_on_the_results": {"notes": ["In 10²¹ V/m², Vzz comes out as +39.2 (asymmetry 0.21) at Pu. That isn't given as a value, since the f shell may be partly filled, and this calculation can't be relied on for which of its orbitals are filled.", "The remaining notes are on the crystal's structure and ground state.", "The ground state's moments on plutonium are the spins alone, without the orbital moments that spin–orbit coupling brings. The real moments on plutonium, and their order, may be quite different, or they may vanish.", "The electrons with a U may settle in several states, and this is the lowest that a search found in this cell."]}, "run_times": {"this_property": ["r²SCAN+U single point with electric field gradients (24 atoms, 96 k-points, spin-polarised): 33 s on 16 vCPUs (AMD EPYC)."]}}